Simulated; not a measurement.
{"formula": "Ca2NiPd3Ge4", "space_group": "P-4m2", "property": "Bader charges", "method": {"name": "r²SCAN, with Bader's analysis of the density", "program": "our DFT code", "known_error": "In our tests on over 100 crystals, our DFT code's and VASP's mean charges of an element differed by 0.01 e in the median, and by about 0.3 e at most, in perchlorates, where our DFT code's match a calculation with all the electrons."}, "notes": ["Sites are numbered by element in the order of the structure's list, and are given only where an element's atoms differ by 0.05 e or more.", "A Bader charge is not an oxidation state: in a salt it's usually smaller, and in an alloy it also counts how the atoms share the space.", "Our own script averages the atoms' charges, and gives any maximum of the density on a bond between two like atoms of a non-metal or metalloid to those atoms.", "Electrons between the atoms, as in an electride, count as an atom's unless the density has a maximum there."], "structure": {"cell": {"a": 4.213, "c": 10.282}, "sites": [["Ca", "2g", 0, 0.5, 0.2468], ["Ni", "1a", 0, 0, 0], ["Pd", "1b", 0.5, 0.5, 0], ["Pd", "2g", 0, 0.5, 0.6371], ["Ge", "1c", 0.5, 0.5, 0.5], ["Ge", "1d", 0, 0, 0.5], ["Ge", "2g", 0, 0.5, 0.8797]], "relaxed_in": "r²SCAN", "starting_structure": "a calculated one from the Alexandria database"}, "values": {"mean_charges_e": {"Ca": 1.44, "Ni": -0.24, "Pd": -0.81, "Ge": -0.05}, "charges_of_unlike_sites_e": {"Pd1": -0.68, "Pd2": -0.87, "Ge1": 0.05, "Ge2": 0.05, "Ge3": -0.16}, "mean_basin_volumes_Å3": {"Ca": 13.8, "Ni": 15.6, "Pd": 21.5, "Ge": 18.7}}, "ground_state": {"method": "r²SCAN", "program": "our DFT code", "energy_above_hull_meV_per_atom": 54, "magnetic_order": "none"}, "run_times": {"this_property": ["Our DFT code, r²SCAN single point with Bader charges (10 atoms, 486 k-points): 39 s on 4 vCPUs (AMD EPYC)."]}}